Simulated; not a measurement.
{"title": "On MnCl₂(10-14), one Mn atom takes 1 NMe₂ in exchange for the surface's halide", "sort": "ligand exchange", "process": "A model of a step in thermal atomic layer etching. Materials and reagents are varied systematically, so this pair needn't be a known or workable etch.", "surface": "MnCl₂(10-14). The reacting atom is one of the top Mn atoms, chosen for its low coordination. It starts with 5 Cl as neighbours, of which no Cl is terminal.", "notation": "Each energy is that of its equation's right side less the left, so it's negative where energy is released. What isn't in square brackets is a gas. NMe₂ is dimethylamide.", "series": [{"series": "On chlorides, heavier halides and chlorinated surfaces, a metal atom takes 1 NMe₂ in exchange for the surface's halide", "what_changes": "the surface", "here": "MnCl₂(10-14)"}, {"series": "On the (10-14) face of a dichloride of the CdCl₂ type, a metal atom takes 1 NMe₂ in exchange for the surface's halide", "what_changes": "the compound", "here": "MnCl₂"}, {"series": "On MnCl₂(10-14), one Mn atom takes 1 of an anionic ligand in exchange for the surface's halide", "what_changes": "the ligand", "here": "NMe₂"}, {"series": "On MnCl₂(10-14), one Mn atom takes one NMe₂ after another", "what_changes": "their number", "here": 1}], "method": {"slab": "The slab was cut from the crystal, at r²SCAN+rVV10's lattice, as a stoichiometric and nonpolar one whose ending the learned potential PET-MAD chose. Both its sides were relaxed in r²SCAN+rVV10 before its lowest atoms were held. Its ions start in high spin, all parallel. The searches for lower electronic states keep that order, and no Hubbard U is used. For this record DFT relaxed all but the 18 held atoms of the slab's 72 (Mn₂₄Cl₄₈), in a periodic cell of 13.15 by 13.15 Å at 66° (1.58 nm²) that is 27.5 Å high.", "dft": "Plane-wave PAW DFT in our DFT code, with a cutoff of 570 eV (around which the plane waves fade out), the Γ point alone, Gaussian smearing of 0.02 eV and a dipole correction. Each gas is one molecule in a box, at the same cutoff. Structures were converged on r²SCAN+rVV10's own forces, to 0.03 eV/Å unless a doubt says otherwise, by our optimiser, in which a learned potential only chooses the next point. Each energy is then a single point with a search for lower electronic states, magnetic ones included. The values in HSE06-D3(BJ), rev-vdW-DF2, RPBE and ωB97M-V are such single points on r²SCAN+rVV10's structures, and not those methods' own minima or saddles. RPBE has no dispersion term, so can put a state that dispersion binds, as it does a large adsorbed molecule, far too high.", "search": "Each changed surface was searched with the potential PET-MAD-S 1.6, learned from r²SCAN without spin, with D3(BJ) added, in 144 to 480 relaxations from random starts, short hot dynamics, ligands placed anew and hops of anions. That potential was shown Mg in place of Mn. The lowest forms were then annealed and ranked again by a second learned potential, for further starts. Only forms in which every ligand is whole and bonded to the reacting atom, and no other metal atom has moved by over 1.6 Å, were counted. Those counts include a deeper search, from new starts and with more moves of anions, for the surface without its Mn atom and 2 Cl. The vacancy was also searched without the limit on moves, which gained 0.1 eV at most. Molecules' shapes and spins were searched with the learned potential OrbMol-v2. DFT relaxed the lowest one or few of each, and its own lowest is given. A lower form may exist.", "crystal": "The bulk crystal is MnCl₂ in the space group R-3m, relaxed in r²SCAN+rVV10, with a 7×7×7 mesh of k-points. It starts as a ferromagnet, and its largest moment in μB ends at 4.6 in HSE06-D3(BJ), 4.6 in RPBE, 4.5 in rev-vdW-DF2, 4.6 in r²SCAN+rVV10 and 4.6 in ωB97M-V."}, "known_errors": ["This sort missed our check against the temperatures at which chlorosilanes and TiCl₄ begin to etch fluoride powders, which tests only an order. Over 17 cases, the energy of an atom's whole removal from one flat face in r²SCAN+rVV10 put 28 of 38 like pairs (74%) in the measured order, where the mark was 75% and chance gives 50%. Those cases rest on seven slabs, and no other ligand or sort of surface was tested.", "A search with twice the effort and another seed led DFT to a form of one of the changed surfaces over 0.1 eV lower in 11 of 46 repeated cases (by up to 1.33 eV). Those repeats were made without any deeper search. On halides, slabs with 1.5 to 2.1 times the atoms changed 12 cases' energies by 0.076 eV on average (2.1% of their mean size), and by at most 0.22. VASP, on the same structures and where it found the same total moments, changed 26 cases' energies by 0.035 eV on average (1.3% of their mean size), and by at most 0.18. A finer k-mesh changed 24 cases' energies by 0.007 eV on average (0.2% of their mean size), and by at most 0.08.", "With two or more ligands on the atom, one search alone can miss a far lower form. ", "Molecules and crystals passed our check of the changes between like cases, against measured or tabulated enthalpies, which include the vibrations that these energies lack. r²SCAN+rVV10's mean errors, with their shares of the enthalpies' mean size, were 0.17 eV (5%) for 19 sublimations of halides, 0.10 eV (9%) for 13 gaseous dimers and adducts, 0.31 eV (33%) for 9 gas reactions that each exchange two to four F for Cl (half of it from InF₃ alone) and 0.33 eV (35%) for 4 reactions that form gaseous acetylacetonates. In the first two groups its values mostly lie above the enthalpies. On r²SCAN+rVV10's structures the four shares were 4, 8, 50 and 52% in HSE06-D3(BJ); 11, 10, 39 and 46% in rev-vdW-DF2; 43, 42, 41 and 53% in RPBE; 4, 5, 35 and 24% in ωB97M-V.", "Energies are electronic ones, extrapolated to no smearing, with no zero-point, thermal or entropy terms and no spin–orbit coupling. They hold for this slab and coverage, and the slab's size wasn't varied for this case.", "These are differences between minima. No barrier was calculated, nor any decomposition of the ligands, and each gas is the one written molecule, though some would condense or form larger ones."], "values": [{"quantity": "energy to take up the last ligand from its acid", "definition": "[the starting surface] + HNMe₂ → [the surface with 1 NMe₂ on its Mn atom and 1 Cl fewer] + HCl", "eV": {"r²SCAN+rVV10": 1.0, "HSE06-D3(BJ)": 1.06, "rev-vdW-DF2": 0.88, "RPBE": 1.25, "ωB97M-V": 1.01}, "agreement": "The 4 methods with dispersion agree on the sign, and span 0.18 eV, or 18% of r²SCAN+rVV10's value. RPBE, without dispersion, has the same sign as r²SCAN+rVV10."}, {"quantity": "energy for the atom to leave with its ligands", "definition": "[the surface with 1 NMe₂ on its Mn atom and 1 Cl fewer] → [the surface without its Mn atom and 2 Cl] + MnCl(NMe₂)", "eV": {"r²SCAN+rVV10": 3.12, "HSE06-D3(BJ)": 3.32, "rev-vdW-DF2": 2.56, "RPBE": 1.06, "ωB97M-V": 3.49}, "agreement": "The 4 methods with dispersion agree on the sign, and span 0.93 eV, or 30% of r²SCAN+rVV10's value. RPBE, without dispersion, has the same sign as r²SCAN+rVV10."}, {"quantity": "energy for the atom to leave as its plain halide", "definition": "[the starting surface] → [the surface without its Mn atom and 2 Cl] + MnCl₂", "eV": {"r²SCAN+rVV10": 2.81, "HSE06-D3(BJ)": 3.01, "rev-vdW-DF2": 2.31, "RPBE": 1.07, "ωB97M-V": 3.09}, "agreement": "The 4 methods with dispersion agree on the sign, and span 0.78 eV, or 28% of r²SCAN+rVV10's value. RPBE, without dispersion, has the same sign as r²SCAN+rVV10."}, {"quantity": "energy of the whole removal from this site", "definition": "[the starting surface] + HNMe₂ → [the surface without its Mn atom and 2 Cl] + MnCl(NMe₂) + HCl", "eV": {"r²SCAN+rVV10": 4.12, "HSE06-D3(BJ)": 4.38, "rev-vdW-DF2": 3.44, "RPBE": 2.31, "ωB97M-V": 4.5}, "agreement": "The 4 methods with dispersion agree on the sign, and span 1.06 eV, or 26% of r²SCAN+rVV10's value. RPBE, without dispersion, has the same sign as r²SCAN+rVV10."}, {"quantity": "energy of the whole removal from the bulk crystal", "definition": "[one Mn atom's share of the bulk crystal] + HNMe₂ → MnCl(NMe₂) + HCl", "eV": {"r²SCAN+rVV10": 3.6, "HSE06-D3(BJ)": 3.78, "rev-vdW-DF2": 3.03, "RPBE": 2.1, "ωB97M-V": 3.88}, "agreement": "The 4 methods with dispersion agree on the sign, and span 0.85 eV, or 24% of r²SCAN+rVV10's value. RPBE, without dispersion, has the same sign as r²SCAN+rVV10."}], "states": {"about": "All of these are r²SCAN+rVV10's, unless a key names another method. An atom's number is its place in the cell, and a bonded neighbour is any atom within about 1.3 times the sum of the covalent radii. Atoms' moments are Hirshfeld's. A slab's gap and edges are those of the whole thin slab at its k-points, surface states and underside included, so they aren't the material's own. Where a molecule has no bound empty level, its LUMO is a state of its box. The dipole is the whole cell's, and is positive where its positive end is on top. Numbers differ from state to state. Positions are those of the reacting atom, its ligands and their bonded neighbours, or of the atoms around a vacancy, with the vacuum along +z.", "each": [{"state": "the starting surface", "formula": "Mn₂₄Cl₄₈", "bonded_neighbours_Å": {"Mn10": "Cl62 2.41, Cl61 2.41, Cl28 2.46, Cl59 2.59, Cl60 2.59"}, "bonds_that_tie_it_to_the_surface_Å": {"Mn10": [2.41, 2.41, 2.46, 2.59, 2.59]}, "bader_charges_e": {"Mn10": 1.41}, "moments_muB": {"cell": 120.0, "Mn10": 4.63, "sizes on the other Mn": "4.61 to 4.63"}, "gap_eV": {"r²SCAN+rVV10": 2.5, "HSE06-D3(BJ)": 4.2}, "band_edges_from_the_vacuum_eV": {"r²SCAN+rVV10": {"highest_filled": -6.2, "lowest_empty": -3.71}, "HSE06-D3(BJ)": {"highest_filled": -7.09, "lowest_empty": -2.89}}, "dipole_e_Å": 0.0, "positions_Å": "Mn10 12.88 0.41 13.81; Cl28 13.06 0.14 11.37; Cl59 15.41 -0.12 13.95; Cl60 12.34 -2.12 13.95; Cl61 13.61 2.65 14.31; Cl62 10.54 0.65 14.31"}, {"state": "the surface with 1 NMe₂ on its Mn atom and 1 Cl fewer", "formula": "Mn₂₄C₂H₆NCl₄₇", "other_starts_relaxed_by_dft_lie_higher_by_eV": [0.45], "bonded_neighbours_Å": {"Mn10": "N72 2.10, Cl61 2.46, Cl28 2.48, Cl59 2.61, Cl60 2.63"}, "bonds_that_tie_it_to_the_surface_Å": {"Mn10": [2.46, 2.48, 2.61, 2.63]}, "ligands'_bonds_to_metal_atoms_Å": ["NMe₂: N72–Mn10 2.10, N72–Mn15 2.10"], "rise_from_its_starting_place_Å": 0.14, "bader_charges_e": {"Mn10": 1.4, "N72": -1.24, "sum over the ligands": -0.59}, "moments_muB": {"cell": 120.0, "Mn10": 4.62, "sizes on the other Mn": "4.60 to 4.64"}, "gap_eV": {"r²SCAN+rVV10": 1.71, "HSE06-D3(BJ)": 3.3}, "band_edges_from_the_vacuum_eV": {"r²SCAN+rVV10": {"highest_filled": -5.16, "lowest_empty": -3.46}, "HSE06-D3(BJ)": {"highest_filled": -5.95, "lowest_empty": -2.65}}, "dipole_e_Å": 0.2, "positions_Å": "Mn10 12.88 0.17 13.95; Mn15 10.02 -1.69 13.95; Cl28 13.04 0.08 11.48; Cl59 15.47 -0.19 13.99; Cl60 12.54 -2.43 13.93; Cl61 13.56 2.50 14.39; N72 10.94 0.03 14.73; C73 10.15 1.23 14.45; C74 11.05 -0.13 16.20; H75 10.62 2.13 14.86; H76 9.14 1.16 14.86; H77 10.06 1.37 13.37; H78 10.05 -0.23 16.66; H79 11.53 0.73 16.66; H80 11.63 -1.03 16.44"}, {"state": "HNMe₂", "formula": "C₂H₇N", "bonded_neighbours_Å": {"H1": "N2 1.01"}, "bader_charges_e": {"H1": 0.34, "N2": -1.03}}, {"state": "HCl", "formula": "HCl", "bonded_neighbours_Å": {"H1": "Cl2 1.28"}, "bader_charges_e": {"H1": 0.29, "Cl2": -0.29}}, {"state": "the surface without its Mn atom and 2 Cl", "formula": "Mn₂₃Cl₄₆", "bonded_neighbours_Å": {"Cl27": "Mn22 2.41, Mn23 2.41", "Cl58": "Mn21 2.30, Mn22 2.53", "Cl59": "Mn14 2.30, Mn23 2.53", "Mn22": "Cl27 2.41, Cl58 2.53, Cl52 2.53, Cl57 2.61, Cl48 2.61, Cl46 2.66", "Mn23": "Cl27 2.41, Cl59 2.53, Cl52 2.53, Cl44 2.61, Cl55 2.61, Cl50 2.66", "Mn21": "Cl58 2.30, Cl63 2.35, Cl57 2.43, Cl56 2.44", "Mn14": "Cl59 2.30, Cl60 2.35, Cl44 2.43, Cl45 2.44"}, "moments_muB": {"cell": 115.0, "sizes on the other Mn": "4.60 to 4.63"}, "gap_eV": {"r²SCAN+rVV10": 2.47, "HSE06-D3(BJ)": 4.17}, "dipole_e_Å": 0.17, "positions_Å": "Mn14 9.83 -2.12 13.86; Mn21 16.43 2.19 13.86; Mn22 15.44 -0.28 11.58; Mn23 12.49 -2.21 11.58; Cl27 13.07 0.13 11.41; Cl58 15.49 0.10 14.08; Cl59 12.12 -2.10 14.08"}, {"state": "MnCl(NMe₂)", "formula": "MnC₂H₆NCl", "bonded_neighbours_Å": {"Mn1": "N3 1.87, Cl2 2.19"}, "bader_charges_e": {"Mn1": 1.24, "Cl2": -0.7, "N3": -1.24}, "moments_muB": {"molecule": 5.0, "Mn1": 4.67, "N3": 0.13, "Cl2": 0.11}, "homo_lumo_gap_eV": {"r²SCAN+rVV10": 2.08, "HSE06-D3(BJ)": 2.91}, "positions_Å": "Mn1 8.27 9.84 9.28; Cl2 8.55 11.55 10.60; N3 8.03 8.37 8.14; C4 6.78 8.06 7.47; C5 9.06 7.41 7.84; H6 6.40 7.07 7.77; H7 6.90 8.05 6.38; H8 6.01 8.79 7.71; H9 8.77 6.39 8.15; H10 9.99 7.66 8.34; H11 9.27 7.37 6.76"}, {"state": "MnCl₂", "formula": "MnCl₂", "bonded_neighbours_Å": {"Mn1": "Cl2 2.16, Cl3 2.16"}, "bader_charges_e": {"Mn1": 1.31, "Cl3": -0.66}, "moments_muB": {"molecule": 5.0, "Mn1": 4.75, "Cl2": 0.13, "Cl3": 0.13}}]}, "run_times": ["r²SCAN+rVV10 relaxation in our DFT code, with the learned potential PET-MAD choosing the steps, 5 runs (69 to 80 atoms): 179 to 1,002 s each on 16 vCPUs (AMD EPYC, Intel Xeon).", "r²SCAN+rVV10 single point in our DFT code, with a search for lower electronic states, 5 runs (69 to 80 atoms): 123 to 337 s each on 16 vCPUs (AMD EPYC, Intel Xeon).", "search for low forms with the learned potential PET-MAD and D3(BJ), 5 runs (69 to 80 atoms): 584 to 1,474 s each on 16 vCPUs (AMD EPYC, Intel Xeon).", "search for low forms with the learned potential PET-MAD and D3(BJ) (72 atoms): 858 s on 32 vCPUs (AMD EPYC).", "rev-vdW-DF2 single point in our DFT code, with a search for lower electronic states, 4 runs (69 to 80 atoms): 45 to 137 s each on 16 vCPUs (AMD EPYC, AMD EPYC 9755).", "RPBE single point in our DFT code, with a search for lower electronic states, 4 runs (69 to 80 atoms): 33 to 120 s each on 16 vCPUs (AMD EPYC, Intel Xeon).", "HSE06-D3(BJ) single point in our DFT code, with a search for lower electronic states, 3 runs (69 to 72 atoms): 20 to 24 s each on one H200.", "ωB97M-V single point in our DFT code, with a search for lower electronic states, 2 runs (69 to 72 atoms): 53 to 66 s each on one H200.", "anneals by molecular dynamics, and relaxations with a learned potential, and not DFT, 3 runs (69 to 80 atoms): 40 to 120 s each on one shared H100.", "HSE06-D3(BJ) single point in our DFT code, with a search for lower electronic states (80 atoms): 1,706 s on 16 vCPUs (Intel Xeon).", "ωB97M-V single point in our DFT code, with a search for lower electronic states (80 atoms): 2,071 s on 16 vCPUs (AMD EPYC).", "search for a molecule's low forms with the learned potential OrbMol-v2, 4 runs (2 to 11 atoms): 9 to 51 s each on 8 vCPUs (AMD EPYC, Intel Xeon).", "r²SCAN+rVV10 relaxation of a molecule in our DFT code, with the learned potential OrbMol-v2 choosing the steps, 4 runs (2 to 11 atoms): 13 to 149 s each on 16 vCPUs (AMD EPYC, Intel Xeon).", "r²SCAN+rVV10 single point of a molecule in our DFT code, with a search for lower electronic states, 3 runs (2 to 10 atoms): 37 to 61 s each on 8 vCPUs (AMD EPYC).", "rev-vdW-DF2 single point of a molecule in our DFT code, with a search for lower electronic states, 3 runs (2 to 10 atoms): 21 to 35 s each on 8 vCPUs (AMD EPYC).", "RPBE single point of a molecule in our DFT code, with a search for lower electronic states, 3 runs (2 to 10 atoms): 9 to 20 s each on 8 vCPUs (AMD EPYC).", "HSE06-D3(BJ) single point of a molecule in our DFT code, with a search for lower electronic states, 2 runs (2 to 10 atoms): 17 to 29 s each on 8 vCPUs (AMD EPYC).", "ωB97M-V single point of a molecule in our DFT code, with a search for lower electronic states, 2 runs (2 to 10 atoms): 60 to 83 s each on 8 vCPUs (AMD EPYC).", "ωB97M-V single point in our DFT code, with a search for lower electronic states (69 atoms): 72 s on one H100.", "r²SCAN+rVV10 single point of a molecule in our DFT code, with a search for lower electronic states (11 atoms): 85 s on 16 vCPUs (Intel Xeon).", "rev-vdW-DF2 single point of a molecule in our DFT code, with a search for lower electronic states (11 atoms): 47 s on 16 vCPUs (AMD EPYC).", "RPBE single point of a molecule in our DFT code, with a search for lower electronic states (11 atoms): 26 s on 16 vCPUs (Intel Xeon).", "HSE06-D3(BJ) single point of a molecule in our DFT code, with a search for lower electronic states (11 atoms): 118 s on 16 vCPUs (AMD EPYC 9755).", "ωB97M-V single point of a molecule in our DFT code, with a search for lower electronic states (11 atoms): 460 s on 16 vCPUs (AMD EPYC 9755).", "HSE06-D3(BJ) single point of a molecule in our DFT code, with a search for lower electronic states (3 atoms): 15 s on one H200.", "ωB97M-V single point of a molecule in our DFT code, with a search for lower electronic states (3 atoms): 23 s on one H200.", "r²SCAN+rVV10 single point of the bulk crystal in our DFT code, with a search for lower electronic states (3 atoms): 7 s on 16 vCPUs (AMD EPYC).", "rev-vdW-DF2 single point of the bulk crystal in our DFT code, with a search for lower electronic states (3 atoms): 6 s on 16 vCPUs (AMD EPYC).", "RPBE single point of the bulk crystal in our DFT code, with a search for lower electronic states (3 atoms): 6 s on 16 vCPUs (AMD EPYC).", "HSE06-D3(BJ) single point of the bulk crystal in our DFT code, with a search for lower electronic states (3 atoms): 14 s on one H100.", "ωB97M-V single point of the bulk crystal in our DFT code, with a search for lower electronic states (3 atoms): 23 s on one H200."]}